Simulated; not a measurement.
{"formula": "HgCdF2", "space_group": "R-3m", "property": "relaxed structure and formation energy", "method": {"name": "r²SCAN+rVV10", "program": "our DFT code"}, "notes": ["A learned potential took the relaxation's first steps, and DFT finished it. No distortion of lower symmetry was looked for, except any that an order of spins or orbitals brings, so the crystal may be unstable against one.", "The values with spin–orbit coupling rest on a further run, with no atom moved. All the others leave it out. In our tests on six compounds, our DFT code and VASP differed by 0.01 eV per atom on average in the coupling's effect on the formation energy.", "The hull is built from a list of measured and predicted phases of these elements, in the same method. Most of those were relaxed by a learned potential and then loosely by DFT, which in a few left the potential's cell as it was.", "The states at the Fermi level are averaged over about 0.1 eV.", "The formation energy is relative to solid Hg, hcp Cd and F₂ molecules.", "Our list of phases has no other structure of this formula, so none was compared."], "caution": "Some of these results are doubtful; see the notes after them.", "structure": {"cell": {"a": 3.469, "c": 24.197}, "sites": [["Hg", "3a", 0, 0, 0], ["Cd", "3b", 0, 0, 0.5], ["F", "6c", 0, 0, 0.1256]], "relaxed_in": "r²SCAN+rVV10", "before_relaxation": {"source": "a calculated one from the Alexandria database", "space_group": "R-3m", "cell": {"a": 3.561, "c": 26.559}, "sites": [["Hg", "3a", 0, 0, 0], ["Cd", "3b", 0, 0, 0.5], ["F", "6c", 0, 0, 0.1289]]}}, "values": {"formation_energy_eV_per_atom": -1.707, "energy_above_hull_meV_per_atom": 190, "cohesive_energy_eV_per_atom": 2.67, "band_gap_eV": 0.0, "states_at_fermi_level_per_eV_per_atom": 0.09, "unenhanced_sommerfeld_coefficient_mJ_per_K2_per_mol_of_atoms": 0.2, "density_g_per_cm3": 6.94, "volume_Å3_per_atom": 21.01, "magnetic_order": "none", "formation_energy_with_spin_orbit_eV_per_atom": -1.686, "band_gap_with_spin_orbit_eV": 0.0, "states_at_fermi_level_with_spin_orbit_per_eV_per_atom": 0.09, "dimensions_of_bonding": 3, "is_polar": false, "nearest_neighbours_Å": {"Cd–F": 2.24, "Hg–F": 3.04}, "neighbours": {"Hg": "2 F at 3.04 Å (180° apart) and 6 Hg at 3.47 Å", "Cd": "6 F at 2.24 Å [CdF₆ octahedron, angles 78 to 102°]", "F": "3 Cd at 2.24 Å and 1 Hg at 3.04 Å"}, "shortest_distances_of_other_pairs_Å": {"Cd–Cd": 3.47}, "lowest_mixture_of_other_formulas": [{"formula": "CdF2", "space_group": "Fm-3m", "share_of_atoms": 0.75, "formation_energy_eV_per_atom": -2.529, "structure_is_from": "the Materials Project"}, {"formula": "Hg", "share_of_atoms": 0.25}], "energy_above_that_mixture_meV_per_atom": 190}, "notes_on_the_results": {"notes": ["Through its 6 F, Cd shares edges with 6 Cd. That count leaves out Hg.", "The crystal's strongest bonds, judged by their lengths, formed layers before its relaxation, and now form a three-dimensional network. A bond that joins them, Hg–F, has shortened from 3.42 to 3.04 Å.", "No lower state came from starting with parallel spins.", "It has no gap, as the valence and conduction bands overlap, by at least 0.28 eV.", "With spin–orbit coupling it has no gap, as the valence and conduction bands overlap by at least 0.30 eV. Without it there is none, as they overlap by at least 0.28 eV. The two overlaps come from different k-points, so a change in them needn't all be the coupling's.", "Its bands, in r²SCAN+rVV10, touch or overlap only slightly, and that functional can close a real gap."], "on_the_method": {"known_error": "On compounds with a large volume per atom in our tests, it missed measured formation enthalpies by 0.06 eV per atom and volumes by 1.7% on average. Its competing phases and elements may have used any of our builds. Put on one zero, their energies agreed within 0.13 meV per atom in nine of ten, but about one magnetic run in fifty ended in another state."}}, "run_times": {"relaxation_and_ground_state": ["The learned potential PET-MAD, first guess at the structure, which DFT may not use (4 atoms): 13 s on 4 vCPUs (AMD EPYC).", "Our DFT code, r²SCAN+rVV10 single point, 4 runs (4 atoms): from 5 s (338 k-points, light settings) to 8 s (121 k-points, spin-polarised) on 4 vCPUs (Intel Xeon), summing to 24 s.", "Our DFT code, r²SCAN+rVV10 relaxation (4 atoms, 512 k-points, 7 steps): 20 s on 4 vCPUs (Intel Xeon).", "Our DFT code, r²SCAN+rVV10 relaxation (4 atoms, 2,700 k-points, 5 steps): 19 s on 16 vCPUs (Intel Xeon).", "Our DFT code, r²SCAN+rVV10 single point with band energies, 2 runs (4 atoms, 675 k-points): 8 s (bands at 19 k-points) and 14 s (bands at 267 k-points) on 4 vCPUs (Intel Xeon).", "Our DFT code, r²SCAN+rVV10 single point with band energies (4 atoms, 675 k-points, bands at 1,009 k-points): 11 s on 16 vCPUs (Intel Xeon).", "Our DFT code, r²SCAN+rVV10 single point with density of states (4 atoms, 2,000 k-points): 10 s on 16 vCPUs (Intel Xeon).", "Our DFT code, r²SCAN+rVV10+SOC single point with density of states (4 atoms, 2,000 k-points): 20 s on 16 vCPUs (Intel Xeon).", "Our DFT code, r²SCAN+rVV10+SOC single point with band energies (4 atoms, 2,000 k-points, bands at 11 k-points): 14 s on 16 vCPUs (Intel Xeon).", "Together these used 25 vCPU-minutes."]}}